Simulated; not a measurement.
{"formula": "SrPtSn4", "space_group": "Cmcm", "property": "relaxed structure and formation energy", "method": {"name": "r²SCAN", "program": "our DFT code", "known_error": "On alloys and other crystals with few anions or none in our tests, it missed measured formation enthalpies by 0.05 eV per atom and volumes by 1.5% on average. Its competing phases and elements may have used any of our builds. Put on one zero, their energies agreed within 0.13 meV per atom in nine of ten, but about one magnetic run in fifty ended in another state."}, "notes": ["A learned potential took the relaxation's first steps, and DFT finished it. No distortion of lower symmetry was looked for, except any that an order of spins or orbitals brings, so the crystal may be unstable against one.", "The values with spin–orbit coupling rest on a further run, with no atom moved. All the others leave it out. In our tests on six compounds, our DFT code and VASP differed by 0.01 eV per atom on average in the coupling's effect on the formation energy.", "The hull is built from a list of measured and predicted phases of these elements, in the same method. Most of those were relaxed by a learned potential and then loosely by DFT, which in a few left the potential's cell as it was.", "In our tests the cohesive energies of 22 transition metals missed by 0.4 eV per atom on average, and a compound carries its elements' errors in proportion.", "The states at the Fermi level are averaged over about 0.1 eV.", "A label such as Sn1 counts that element's sites, in the structure's order.", "The formation energy is relative to fcc Sr (ferromagnetic in r²SCAN, unlike the real metal; the moments lower that metal by about 8 meV per Sr atom), fcc Pt and grey Sn.", "Our list of phases has no other structure of this formula, so none was compared.", "r²SCAN puts grey tin, the reference for Sn, about 0.1 eV per atom too far below white tin, the metal (against the real difference in Mehl et al., arXiv:2010.07168). So a metal's formation energy can be about 0.1 eV too high for each Sn atom, as our fit to measured intermetallics also finds, with a wide scatter. That changes its energy above the hull only where elemental Sn is a competing phase."], "values": {"formation_energy_eV_per_atom": -0.467, "energy_above_hull_meV_per_atom": 73, "cohesive_energy_eV_per_atom": 3.89, "band_gap_eV": 0.0, "states_at_fermi_level_per_eV_per_atom": 0.43, "unenhanced_sommerfeld_coefficient_mJ_per_K2_per_mol_of_atoms": 1.0, "density_g_per_cm3": 8.1, "volume_Å3_per_atom": 25.88, "magnetic_order": "none", "formation_energy_with_spin_orbit_eV_per_atom": -0.456, "band_gap_with_spin_orbit_eV": 0.0, "states_at_fermi_level_with_spin_orbit_per_eV_per_atom": 0.42, "dimensions_of_bonding": 3, "is_polar": false, "nearest_neighbours_Å": {"Pt–Sn": 2.69, "Sn–Sn": 3.16, "Sr–Sn": 3.35}, "neighbours": {"Sr": "13 Sn at 3.35 to 3.88 Å and 2 Pt at 3.89 Å", "Pt": "7 Sn (1 at 2.69, 4 at 2.79 and 2 at 2.83 Å)", "Sn1": "6 Sn (4 at 3.16 and 2 at 3.51 Å) and 4 Sr at 3.67 Å", "Sn2": "1 Pt at 2.69 Å, 8 Sn (4 at 3.16 and 4 at 3.61 Å) and 3 Sr (1 at 3.40 and 2 at 3.84 Å)", "Sn3": "3 Pt (2 at 2.79 and 1 at 2.83 Å), 6 Sn at 3.17 to 3.61 Å and 3 Sr (2 at 3.35 and 1 at 3.88 Å)"}, "lowest_mixture_of_other_formulas": [{"formula": "SrPtSn3", "space_group": "I4mm", "share_of_atoms": 0.833, "formation_energy_eV_per_atom": -0.648, "structure_is_by_analogy": true}, {"formula": "Sn", "share_of_atoms": 0.167}], "energy_above_that_mixture_meV_per_atom": 73}, "structure": {"cell": {"a": 4.532, "b": 18.511, "c": 7.403}, "sites": [["Sr", "4c", 0, 0.3802, 0.25], ["Pt", "4c", 0, 0.7094, 0.25], ["Sn", "4a", 0, 0, 0], ["Sn", "4c", 0, 0.5639, 0.25], ["Sn", "8f", 0, 0.1889, 0.0358]], "relaxed_in": "r²SCAN", "before_relaxation": {"source": "a calculated one from the Alexandria database", "space_group": "Cmcm", "cell": {"a": 4.564, "b": 18.365, "c": 7.533}, "sites": [["Sr", "4c", 0, 0.3785, 0.25], ["Pt", "4c", 0, 0.7129, 0.25], ["Sn", "4a", 0, 0, 0], ["Sn", "4c", 0, 0.5643, 0.25], ["Sn", "8f", 0, 0.1872, 0.0377]]}}, "notes_on_the_results": {"notes": ["The relaxed crystal is itself among the listed phases, one from Alexandria.", "No moments survive from a start with parallel spins."]}, "run_times": {"relaxation_and_ground_state": ["The learned potential PET-MAD, first guess at the structure, which DFT may not use (12 atoms): 14 s on 4 vCPUs (AMD EPYC).", "Our DFT code, r²SCAN single point, 2 runs (12 atoms): 16 s (36 k-points, spin-polarised) and 16 s (144 k-points, light settings) on 4 vCPUs (AMD EPYC).", "Our DFT code, r²SCAN single point, 2 runs (12 atoms): 11 s (144 k-points, spin-polarised, light settings) and 17 s (360 k-points) on 16 vCPUs (AMD EPYC).", "Our DFT code, r²SCAN relaxation, 2 runs (12 atoms): 12 s (120 k-points, 5 steps) and 39 s (360 k-points, 8 steps) on 16 vCPUs (AMD EPYC).", "Our DFT code, r²SCAN single point with band energies (12 atoms, 162 k-points, bands at 152 k-points): 24 s on 16 vCPUs (AMD EPYC).", "Our DFT code, r²SCAN single point with density of states (12 atoms, 80 k-points, 640-point k-mesh for the density of states): 14 s on 16 vCPUs (AMD EPYC).", "Our DFT code, r²SCAN+SOC single point with density of states (12 atoms, 80 k-points, 640-point k-mesh for the density of states): 44 s on 16 vCPUs (AMD EPYC).", "Together these used 46 vCPU-minutes."]}}